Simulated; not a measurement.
{"formula": "Sn3Sb2Te", "space_group": "Fddd", "property": "Mössbauer parameters", "of": {"nucleus": "121Sb"}, "method": {"name": "r²SCAN+rVV10", "program": "dft", "known_error": "In our tests its isomer shifts missed 16 measured ones by 0.5 mm/s on average, and its quadrupole couplings missed 83 measured ones of various elements, three of them Sb's, by 10% in the median."}, "notes": ["The parameters are for atoms at rest. Velocities are for the γ ray of 37.13 keV. The coupling is eQVzz, for the ground level's tabulated quadrupole moment Q of −543 mb (Stone, IAEA, INDC(NDS)-0833, 2021). A site's number counts its element's sites in the structure's order.", "The isomer shift is against InSb, from the density at the nucleus by a straight line that is fitted to the measured shifts of 16 sites. In our tests that line put InSb itself at +0.47 mm/s, and not at zero. How well it ranks similar crystals hasn't been tested.", "Spin–orbit coupling is left out, which can move the gradients at and beside Sn, Sb and Te. In our tests it moved some heavy elements' by next to nothing, and Bi's in Bi₂Se₃ by over half."], "caution": "Some of these results are doubtful; see the notes after them.", "structure": {"origin_choice": 2, "cell": {"a": 8.702, "b": 12.34, "c": 26.093}, "sites": [["Sn", "16e", 0.3655, 0.125, 0.125], ["Sn", "32h", 0.1201, 0.3706, 0.2066], ["Sb", "16g", 0.125, 0.125, 0.04], ["Sb", "16g", 0.125, 0.125, 0.3766], ["Te", "16g", 0.125, 0.125, 0.5415]], "relaxed_in": "r²SCAN+rVV10", "starting_structure": "a calculated one from the Alexandria database"}, "values": {"sites": {"Sb1": {"isomer_shift_mm_per_s": -0.94, "quadrupole_coupling_mm_per_s": 1.61, "Vzz_1e21_V_per_m2": -3.67, "asymmetry": 0.23, "Vzz_axis": "along b (towards a neighbouring Sn)"}, "Sb2": {"isomer_shift_mm_per_s": -1.14, "quadrupole_coupling_mm_per_s": null}}, "mean_isomer_shift_mm_per_s": -1.04}, "ground_state": {"method": "r²SCAN+rVV10", "program": "dft", "energy_above_hull_meV_per_atom": 24, "magnetic_order": "none"}, "notes_on_the_results": {"notes": ["At Sb1, a coarser mesh of k-points changes the quadrupole coupling by 0.19 mm/s.", "At Sb2 the quadrupole coupling comes out as 1.03 mm/s in size. That isn't given as a value, since a coarser mesh of k-points changes it by 0.63 mm/s.", "By Löwdin's projections, Sb1's valence shell holds 1.64 s and 3.40 p electrons, of which the p orbital along the axis of Vzz holds 1.15 electrons, and the two across it 1.12 each on average. These counts move charge from anions to cations, so they compare only between sites with like neighbours, and to about 0.03 electron. In our tests an imbalance of under 0.2 electron followed the gradient poorly. In a few test crystals an s electron was worth about −19 mm/s of shift, and a p electron +1."]}, "run_times": {"this_property": ["r²SCAN+rVV10 single point with electric field gradients, 2 runs (24 atoms): 45 s (135 k-points) and 57 s (288 k-points) on 16 vCPUs (Intel Xeon).", "r²SCAN+rVV10 single point (24 atoms, 135 k-points): 53 s on 16 vCPUs (Intel Xeon).", "Together these used 41 vCPU-minutes."]}}